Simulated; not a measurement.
{"formula": "ZnBe3Se4", "space_group": "P-43m", "property": "point defect", "of": {"defect": "Se vacancy"}, "method": {"name": "HSE06 supercell at one k-point, with the atoms held where r²SCAN left them after a search in PBEsol, and corrected for its size", "program": "VASP 6.6.1, with our DFT code for the band gap and the permittivities, and pydefect 0.10.1 for the correction", "known_error": "Seven anion vacancies' levels were 0.5 eV from measured ones on average."}, "notes": ["VASP then ran HSE06 on six of the defect's structures and on the perfect cell, with the atoms held. Those are the states that were stable in r²SCAN or might become so, and the hybrid hasn't tested any other charge. The valence-band top is the perfect cell's highest level, moved by r²SCAN's step from its k-point to the true top, and the gap of 3.6 eV is HSE06's by our DFT code.", "The remaining notes are on the crystal's structure and ground state.", "The gap in r²SCAN is typically 20 to 30% too narrow, by our tests."], "caution": "Some of these results are doubtful; see the notes after them.", "values": {"host_band_gap_eV": 3.56, "stable_charges": [2, 0, -1, -2], "further_charges_may_be_stable": true, "transition_levels": [{"charges": "+2/0", "above_valence_band_eV": 1.51, "below_conduction_band_eV": 2.05}, {"charges": "0/-1", "above_valence_band_eV": 2.92, "below_conduction_band_eV": 0.64}, {"charges": "-1/-2", "above_valence_band_eV": 3.23, "below_conduction_band_eV": 0.33}]}, "structure": {"cell": {"a": 5.293}, "sites": [["Zn", "1a", 0, 0, 0], ["Be", "3c", 0, 0.5, 0.5], ["Se", "4e", 0.2618, 0.2618, 0.2618]], "relaxed_in": "r²SCAN", "starting_structure": "a calculated one, made by putting other elements into a structure from the Materials Project or the Crystallography Open Database and relaxing it with the learned potential PET-OMat"}, "ground_state": {"method": "r²SCAN", "program": "our DFT code", "energy_above_hull_meV_per_atom": 25, "magnetic_order": "none"}, "notes_on_the_results": {"notes": ["Charges from +2 to −4 were calculated, in a supercell of 64 atoms whose images lie 10.6 Å apart. There, at one mean-value k-point, away from Γ, VASP relaxed 22 defect structures with PBEsol, and then, with r²SCAN, the best at each charge that the defect held. A relaxation stops, often at its first step in the second functional, once it is predicted to gain under 4 meV more in the first or 8 meV in the second, and that gain is counted. One that runs out of steps may have up to 50 meV left. The size correction (after Kumagai and Oba) uses a static permittivity of 8.1.", "As the Fermi level rises through the gap, the defect's charge goes from +2 to 0, then −1, then −2. (+2/0) lies 1.51 eV above the valence-band top and 2.05 eV below the conduction-band bottom. It takes more than one electron at once (negative U), and there the charge +1 lies 0.20 eV higher. (0/−1) lies 2.92 eV above the valence-band top and 0.64 eV below the conduction-band bottom. (−1/−2) lies 3.23 eV above the valence-band top and 0.33 eV below the conduction-band bottom.", "Counting from the valence-band top, the study from r²SCAN's energies, in the same gap, has (+2/0) at 1.44 eV; (0/−1) at 2.81 eV; (−1/−2) at 3.20 eV.", "At a charge of +2, its 3 nearest Be (at first 2.26 Å away) move about 0.55 Å outwards, and its nearest Zn (at first 2.40 Å away) moves about 0.45 Å outwards. At a charge of 0, one Zn atom nearby moves 1.1 Å towards the site, and then has 1 Be at 2.61 Å and 3 Se at 2.66 to 2.85 Å. At a charge of −1, with one unpaired electron and 76% of the atoms' spin on two Be and one Zn, one Zn atom nearby moves 1.7 Å towards the site, and then has 3 Be at 2.43 to 2.91 Å. At a charge of −2, one Zn atom nearby moves 2.2 Å, into the empty site, and then has 3 Be at 2.18 to 2.38 Å.", "At a charge of −2 it has in effect become Zn on Se's site beside a vacancy of Zn. No barrier to that change was calculated, so a plain vacancy may persist, with other levels. Only the nearest neighbours are listed, so longer bonds may be left out.", "The study in r²SCAN has these doubts, which the hybrid hasn't tested. With the Fermi level at the conduction-band bottom, Zn on Se's site and a distant vacancy of Zn together cost 0.6 eV less, so there this vacancy may turn into such a pair.", "HSE06 often makes so wide a gap too narrow, by a few tenths of an eV or, in the widest, by over 2 eV, so levels may lie further from one edge or both than is given, and one just inside the true gap may be missed."]}, "run_times": {"this_property": ["Our DFT code, r²SCAN single point (8 atoms, 54 k-points): 6 s on 4 vCPUs (AMD EPYC).", "Our DFT code, HSE06 single point (8 atoms, 32 k-points): 10 s on 16 vCPUs (AMD EPYC).", "Our DFT code, r²SCAN single point with band energies (8 atoms, 128 k-points, bands at 4 k-points): 9 s on 4 vCPUs (AMD EPYC).", "Our DFT code, r²SCAN DFPT Γ-point phonons, permittivity and Born charges with their ground state (8 atoms, 54 k-points, further k-points of its own for the field's response): 44 s on 4 vCPUs (AMD EPYC).", "pydefect, finite-size charge corrections, 29 runs: 2 to 3 s each on 4 vCPUs (AMD EPYC), summing to 74 s.", "Its runs, timed or not, include those on the perfect crystal, and the semilocal search for the defect's structures."]}}